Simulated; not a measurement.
{"formula": "Ag2MgGaS4", "space_group": "I-4", "property": "Bader charges", "method": {"name": "r²SCAN, with Bader's analysis of the density", "program": "our DFT code", "known_error": "In our tests on over 100 crystals, our DFT code's and VASP's mean charges of an element differed by 0.01 e in the median, and by about 0.3 e at most, in perchlorates, where our DFT code's match a calculation with all the electrons."}, "notes": ["A Bader charge is not an oxidation state: in a salt it's usually smaller, and in an alloy it also counts how the atoms share the space.", "Our own script averages the atoms' charges, and gives any maximum of the density on a bond between two like atoms of a non-metal or metalloid to those atoms.", "Electrons between the atoms, as in an electride, count as an atom's unless the density has a maximum there."], "caution": "The crystal's structure or ground state is in some doubt; see the notes after the results.", "structure": {"cell": {"a": 5.734, "c": 10.816}, "sites": [["Ag", "2a", 0, 0, 0], ["Ag", "2c", 0, 0.5, 0.25], ["Mg", "2b", 0, 0, 0.5], ["Ga", "2d", 0, 0.5, 0.75], ["S", "8g", 0.227, 0.2637, 0.6308]], "relaxed_in": "r²SCAN", "starting_structure": "a calculated one from the Alexandria database"}, "values": {"mean_charges_e": {"Ag": 0.49, "Mg": 1.67, "Ga": 1.32, "S": -0.99}, "mean_basin_volumes_Å3": {"Ag": 21.6, "Mg": 6.4, "Ga": 12.5, "S": 28.9}}, "ground_state": {"method": "r²SCAN", "program": "our DFT code", "energy_above_hull_meV_per_atom": 89, "magnetic_order": "ferromagnetic", "kind_of_order_is_decided_in_this_method": false}, "notes_on_the_results": {"notes": ["The remaining notes are on the crystal's structure and ground state.", "The magnetic order is undecided, since the lowest states are too close to rank with confidence. DFT often gives a metal weak moments that the real one lacks, so this one's may not be real."]}, "run_times": {"this_property": ["Our DFT code, r²SCAN single point with Bader charges (8 atoms, 576 k-points, spin-polarised): 43 s on 16 vCPUs (AMD EPYC)."]}}